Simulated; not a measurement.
{"formula": "YVGe3", "space_group": "P6_3/mmc", "property": "optical response and colour of a metal", "method": {"name": "r²SCAN", "program": "dft", "known_error": "In our tests on 21 metals, its reflectance near 633 nm missed the measured one by 4 percentage points in the median, but by 19 to 28 in copper, TiN and AuAl₂, and in an earlier test by 38 in VN."}, "notes": ["The spectrum is that of independent particles, without local fields or spin–orbit coupling. The free electrons' damping isn't calculated, but taken as 0.1 eV. The transitions between bands are smeared by 0.1 eV, and their lifetimes, which would smooth peaks and dips, are left out.", "A reflectance is a flat surface's at normal incidence, and the colour is that of its mirror reflection in daylight. They and ε are means over polarisations. The film is free-standing and has that mean ε, and the sunlight is AM1.5G. The sphere is far smaller than the wavelength, and a value for a range is a mean over photon energy.", "These are the figures of the magnetic order that is given, and can change much with that order. The plasma energy and colour can be far off if the moments are false.", "The remaining notes are on the crystal's structure and ground state.", "r²SCAN can give a metal moments that are too large, or that the real one lacks, and can choose the wrong order."], "caution": "Some of these results are doubtful; see the notes after them.", "values": {"unscreened_plasma_energy_of_free_electrons_eV": null, "polarisation_of_plasmon_and_onset": "none, as they are those of the mean ε", "lowest_plasmon_eV": null, "interband_onset_eV": null, "reflectance_percent": {"450 nm": 56, "550 nm": 57, "633 nm": 55, "650 nm": 54}, "permittivity_at_633_nm": {"ε1": 21, "ε2": 29}, "interband_ε2": {"0.5 eV": 19, "0.75 eV": 9.9, "1 eV": 16, "1.25 eV": 31, "1.5 eV": 24, "2 eV": 30, "3 eV": 26, "5 eV": 11}, "colour_CIELAB": {"L*": 80, "a*": 0, "b*": 0, "C*": 0}, "sunlight_absorbed_by_an_opaque_piece_percent": 46, "daylight_through_a_10_nm_film_percent": 14, "width_of_hyperbolic_range_eV": 0.0, "absorption_of_a_small_sphere_in_water_um2_per_um3": {"400 to 700 nm": 7.9, "700 to 1350 nm": 2.5}, "mean_interband_ε2_from_800_to_2500_nm": 20}, "structure": {"cell": {"a": 6.153, "c": 5.648}, "sites": [["Y", "2c", "1/3", "2/3", 0.25], ["V", "2a", 0, 0, 0], ["Ge", "6h", 0.8026, 0.6052, 0.25]], "relaxed_in": "r²SCAN", "starting_structure": "a calculated one from the Alexandria database"}, "ground_state": {"method": "r²SCAN", "program": "dft", "energy_above_hull_meV_per_atom": 31, "magnetic_order": "antiferromagnetic"}, "notes_on_the_results": {"notes": ["In this method it is a semimetal, whose few free carriers depend on how the Fermi level is smeared. Their plasma energy comes out about 1.0 eV (1.1 across c and 0.7 along c), which is too rough to count as a value, and the plasmon gets none either.", "Up to 8 eV, the mean ε₂ of the transitions between bands has local peaks of 31 at 1.2 eV and 32 at 2.1 eV. It is already over 1 at 0.3 eV, the lowest energy that is looked at, so no onset is given.", "The absorption of a small sphere of it in water has no strong, clear peak between 0.5 and 5 eV, but rises to 49 μm² per μm³ by 5 eV. The sphere's plasmon needs ε₁ near −3.5 and a small ε₂.", "From 2.66 eV to 3.17 eV, ε₁ is negative for one polarisation and positive for another. But to count as hyperbolic it has to be larger in size than ε₂ in both, and no such range is 0.05 eV wide. Within that stretch it comes nearest at 2.96 eV, where ε is 5.7 + 27i across c and −4.1 + 23i along c."]}, "run_times": {"this_property": ["r²SCAN single point with independent-particle optics (10 atoms, 576 k-points, 142 bands, k·p interpolation between the k-points, spin-polarised): 74 s on 16 vCPUs (AMD EPYC)."]}}